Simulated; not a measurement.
{"formula": "Ba4Pd2Ag5", "space_group": "P2/m", "property": "Bader charges", "method": {"name": "r²SCAN, with Bader's analysis of the density", "program": "our DFT code", "known_error": "In our tests on over 100 crystals, our DFT code's and VASP's mean charges of an element differed by 0.01 e in the median, and by about 0.3 e at most, in perchlorates, where our DFT code's match a calculation with all the electrons."}, "notes": ["Sites are numbered by element in the order of the structure's list, and are given only where an element's atoms differ by 0.05 e or more.", "A Bader charge is not an oxidation state: in a salt it's usually smaller, and in an alloy it also counts how the atoms share the space.", "Our own script averages the atoms' charges, and gives any maximum of the density on a bond between two like atoms of a non-metal or metalloid to those atoms.", "Electrons between the atoms, as in an electride, count as an atom's unless the density has a maximum there."], "values": {"mean_charges_e": {"Ba": 1.24, "Pd": -0.89, "Ag": -0.64}, "charges_of_unlike_sites_e": {"Ag1": -0.58, "Ag2": -0.66, "Ag3": -0.64}, "mean_basin_volumes_Å3": {"Ba": 28.5, "Pd": 27.3, "Ag": 31.5}}, "structure": {"cell": {"a": 7.79, "b": 4.506, "c": 9.295, "beta": 92.31}, "sites": [["Ba", "2m", 0.256, 0, 0.3816], ["Ba", "2m", 0.2805, 0, 0.851], ["Pd", "2n", 0.4373, 0.5, 0.6332], ["Ag", "1b", 0, 0.5, 0], ["Ag", "2n", 0.0828, 0.5, 0.6346], ["Ag", "2n", 0.361, 0.5, 0.1148]], "relaxed_in": "r²SCAN", "starting_structure": "a calculated one from the Alexandria database"}, "ground_state": {"method": "r²SCAN", "program": "our DFT code", "energy_above_hull_meV_per_atom": 75, "magnetic_order": "none"}, "run_times": {"this_property": ["Our DFT code, r²SCAN single point with Bader charges (11 atoms, 280 k-points): 46 s on 16 vCPUs (Intel Xeon)."]}}